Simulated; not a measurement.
{"formula": "Y6SnSi2Te3", "space_group": "C2/m", "property": "electric field gradients and quadrupole couplings", "method": {"name": "r²SCAN+rVV10", "program": "dft", "known_error": "In our tests on 74 crystals, 83 quadrupole couplings of various elements lay typically 10% from the measured ones, and within 25% four times in five, though small ones can be far off."}, "notes": ["The gradients are for atoms at rest. Vzz is the tensor's principal value of largest size. A site's number counts its element's sites in the structure's order.", "Spin–orbit coupling is left out, which can move the gradients at and beside Sn and Te. In our tests it moved some heavy elements' by next to nothing, and Bi's in Bi₂Se₃ by over half."], "caution": "Some of these results are doubtful; see the notes after them.", "values": {"sites": {"Y1": {"Vzz_1e21_V_per_m2": 0.65, "asymmetry": 0.57}, "Y2": {"Vzz_1e21_V_per_m2": 0.85, "asymmetry": 0.02}, "Y3": {"Vzz_1e21_V_per_m2": 0.44, "asymmetry": 0.19}, "Sn": {"Vzz_1e21_V_per_m2": 3.8, "asymmetry": 0.34}, "Si": {"Vzz_1e21_V_per_m2": 0.21, "asymmetry": 0.25, "Vzz_axis": "at 72° to its shortest bond (to Y)"}, "Te1": {"Vzz_1e21_V_per_m2": -2.65, "asymmetry": 0.33}, "Te2": {"Vzz_1e21_V_per_m2": 1.35, "asymmetry": 0.7}}}, "structure": {"cell": {"a": 18.833, "b": 4.255, "c": 8.687, "beta": 104.2}, "sites": [["Y", "4i", 0.166, 0, 0.1073], ["Y", "4i", 0.1746, 0, 0.5664], ["Y", "4i", 0.4907, 0, 0.7515], ["Sn", "2a", 0, 0, 0], ["Si", "4i", 0.3323, 0, 0.6642], ["Te", "2c", 0, 0, 0.5], ["Te", "4i", 0.3353, 0, 0.1674]], "relaxed_in": "r²SCAN+rVV10", "starting_structure": "a calculated one from the Alexandria database"}, "ground_state": {"method": "r²SCAN+rVV10", "program": "dft", "energy_above_hull_meV_per_atom": 25, "magnetic_order": "none"}, "notes_on_the_results": {"notes": ["At Si, a coarser mesh of k-points changes the gradient by 18%.", "By Löwdin's projections, Si's p orbital along the axis of Vzz holds 1.17 electrons, and the two across it 1.14 each on average. These counts move charge from anions to cations, so they compare only between sites with like neighbours, and to about 0.03 electron. In our tests an imbalance of under 0.2 electron followed the gradient poorly.", "At Y1, Y2, Y3, Sn, Te1 and Te2, a coarser mesh of k-points may change the gradient by up to a quarter, or by 0.04 × 10²¹ V/m² where it is small."]}, "run_times": {"this_property": ["r²SCAN+rVV10 single point with electric field gradients, 2 runs (12 atoms): 17 s (288 k-points) and 26 s (600 k-points) on 16 vCPUs (AMD EPYC).", "r²SCAN+rVV10 single point (12 atoms, 288 k-points): 22 s on 16 vCPUs (AMD EPYC).", "Together these used 17 vCPU-minutes."]}}